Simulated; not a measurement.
{"series": "Loss of H from InHZ2 as a radical, in the gas", "what_changes": "the ligand Z, which stays", "about": "These values are gathered from the members' own records, and the series may have further members that aren't given here. A pair of members is compared in the methods that have both. The methods disagree on it if two put it in opposite orders, each by more than any stated margin, and it's otherwise too close to tell if one is within that margin. Signs are counted likewise. A percentage is null where the mean size is within the margin. Agreement between methods doesn't show that they're right.", "quantities": [{"quantity": "the reaction's enthalpy at 298 K, in kJ/mol", "methods_and_checks": ["Single points, in Gaussian bases, on PBE0-D3(BJ) structures, with shared vibrational and spin–orbit terms. CCSD(T) is in a triple-zeta basis, with MP2's correction to quadruple zeta. A member may never have been made. The check that follows covers only the members that are marked as within it. On 36 measured main-group bond enthalpies (nearly all to H, halogens or alkyls, and none of them to Ga or In), ωB97M-V is off by a mean of 10 kJ/mol (3.1%), and passes the marks that were set beforehand."], "members": [{"member": "InH3 (Z = H)", "ωB97M-V": 303.3, "PBE0-D3(BJ)": 288.2, "r²SCAN-D4": 289.4, "ωB97M(2)": 301.5, "CCSD(T)": 301.3}, {"member": "InHMe2 (Z = Me)", "ωB97M-V": 301.2, "PBE0-D3(BJ)": 285.1, "r²SCAN-D4": 285.5, "ωB97M(2)": 298.6, "CCSD(T)": 298.4}, {"member": "InHEt2 (Z = Et)", "ωB97M-V": 298.7, "PBE0-D3(BJ)": 281.1, "r²SCAN-D4": 280.9, "ωB97M(2)": 295.6, "CCSD(T)": 294.7}, {"member": "InHF2 (Z = F)", "ωB97M-V": 291.6, "PBE0-D3(BJ)": 275.0, "r²SCAN-D4": 276.0, "ωB97M(2)": 287.6, "CCSD(T)": 291.2}, {"member": "InHCl2 (Z = Cl)", "ωB97M-V": 287.1, "PBE0-D3(BJ)": 269.5, "r²SCAN-D4": 271.3, "ωB97M(2)": 284.8, "CCSD(T)": 284.3}, {"member": "InHBr2 (Z = Br)", "ωB97M-V": 279.5, "PBE0-D3(BJ)": 261.6, "r²SCAN-D4": 263.7, "ωB97M(2)": 278.2, "CCSD(T)": 277.1}, {"member": "InHI2 (Z = I)", "ωB97M-V": 270.3, "PBE0-D3(BJ)": 251.7, "r²SCAN-D4": 253.3, "ωB97M(2)": 269.4, "CCSD(T)": 266.4}, {"member": "InH(NMe2)2 (Z = NMe2, dimethylamido)", "note": "The DFT code warned of In(NMe2)2 in CCSD(T) (large singles), so that method's value is less sure.", "ωB97M-V": 300.2, "PBE0-D3(BJ)": 274.7, "r²SCAN-D4": 262.9, "ωB97M(2)": 296.9, "CCSD(T)": 293.7}], "agreement": {"margin": 4.0, "all methods": {"on_each_member's_sign": {"agree": 8, "disagree": 0}, "on_each_pair's_order": {"agree": 18, "disagree": 2, "too_close_to_tell": 8}}, "PBE0-D3(BJ) against ωB97M-V": {"on_each_member's_sign": {"agree": 8, "disagree": 0}, "on_each_pair's_order": {"agree": 22, "disagree": 0, "too_close_to_tell": 6}, "mean_difference": -18.1, "mean_absolute_difference_as_percent_of_the_mean_size": 6.2, "mean_absolute_difference_in_changes_between_members_as_percent_of_their_mean_size": 23.1}, "r²SCAN-D4 against ωB97M-V": {"on_each_member's_sign": {"agree": 8, "disagree": 0}, "on_each_pair's_order": {"agree": 20, "disagree": 2, "too_close_to_tell": 6}, "mean_difference": -18.6, "mean_absolute_difference_as_percent_of_the_mean_size": 6.4, "mean_absolute_difference_in_changes_between_members_as_percent_of_their_mean_size": 46.3}, "ωB97M(2) against ωB97M-V": {"on_each_member's_sign": {"agree": 8, "disagree": 0}, "on_each_pair's_order": {"agree": 22, "disagree": 0, "too_close_to_tell": 6}, "mean_difference": -2.41, "mean_absolute_difference_as_percent_of_the_mean_size": 0.8, "mean_absolute_difference_in_changes_between_members_as_percent_of_their_mean_size": 9.3}, "CCSD(T) against ωB97M-V": {"on_each_member's_sign": {"agree": 8, "disagree": 0}, "on_each_pair's_order": {"agree": 21, "disagree": 0, "too_close_to_tell": 7}, "mean_difference": -3.1, "mean_absolute_difference_as_percent_of_the_mean_size": 1.1, "mean_absolute_difference_in_changes_between_members_as_percent_of_their_mean_size": 14.8}}}, {"quantity": "the length of the bond that breaks, in Å", "methods_and_checks": ["Relaxed in PBE0-D3(BJ), in the DFT code. On 33 measured gas-phase bond lengths, PBE0-D3(BJ) is off by a mean of 0.009 Å (0.5%), and passes the marks that were set beforehand."], "members": [{"member": "InH3 (Z = H)", "PBE0-D3(BJ)": 1.725}, {"member": "InHMe2 (Z = Me)", "PBE0-D3(BJ)": 1.738}, {"member": "InHEt2 (Z = Et)", "PBE0-D3(BJ)": 1.742}, {"member": "InHF2 (Z = F)", "PBE0-D3(BJ)": 1.682}, {"member": "InHCl2 (Z = Cl)", "PBE0-D3(BJ)": 1.695}, {"member": "InHBr2 (Z = Br)", "PBE0-D3(BJ)": 1.7}, {"member": "InHI2 (Z = I)", "PBE0-D3(BJ)": 1.706}, {"member": "InH(NMe2)2 (Z = NMe2, dimethylamido)", "PBE0-D3(BJ)": 1.708}]}]}